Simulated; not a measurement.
{"material": "CaMg₂ on AlGaN₂(000-1)", "family": "contacts to nitride semiconductors", "design": {"semiconductor": "AlGaN2", "face": "(000-1)", "contact": "CaMg2"}, "name": "CaMg₂ on AlGaN₂(000-1)", "semiconductor": "AlGaN2", "semiconductor_face": "(000-1)", "contact": "CaMg2", "contact_structure": "relaxed from COD 4313238", "contact_space_group": "P6_3/mmc", "spin": "none, so any magnetic order is left out", "terminating_element": null, "segregated_element": null, "method": "Periodic cells of alternating semiconductor and contact, each with two interfaces and its own orientation of the contact, which takes the strain. The learned potential PET-MAD chose each cell's endings and arrangement. Our DFT code then relaxed all but the semiconductor's middle in r²SCAN (PAW, 480 eV). A barrier joins r²SCAN's Fermi level to the bulk's HSE06 band edges through the electrostatic potential in that middle, with spin–orbit coupling in the valence edge. It is the named face's, and the interface energy is the mean of that face's and the opposite one's. The interface energy is against the bulk semiconductor and the strained contact, whose strain energy is the learned potential's, at the chemical potentials given, which are in the middle of any range that is left free, and against the pure element for any added atoms. That with no reservoir has each cell at the potentials that favour it least, of those that the two crystals allow with the difference between the two mixed elements held as given. A relaxation has settled once its forces are under 0.12 eV/Å and the next step promises under 0.03 eV, or once they are under 0.35 eV/Å and two steps have gained under 0.03 eV.", "check_against_measurements": {"summary": "This method failed its comparison with measurements on such contacts. Against published electron barriers of 13 contacts on GaN and AlN, it was 1.16 eV off (root mean square), though studies of n-type and p-type layers differ by more than that among themselves. Within one study, the difference between two contacts was 1.00 eV off, which is worse than the 0.42 eV of predicting none. AlGaN₂, BN, most compounds and interface energies are unchecked. That comparison came before the search was made to favour stoichiometric faces, and a rerun of most of its cases was still worse than predicting none. The calculated gaps of GaN and AlN are 3.15 and 5.61 eV, against a measured 3.43 (Liu et al., MRS Proceedings) and 6.02 (Physical Review B 82, 075208, 2010). So these values are this method's, and aren't known to be a real contact's.", "properties": {}}, "notes": ["across this face the ordered alloy is a stack of pure planes, and each face is tried with only three of its four endings, so which parent compound's layer the contact meets, and a surplus of up to a plane, needn't be a preference", "on this polar face the barrier is rough, as the potential's slope in the semiconductor's middle is followed in a straight line to the face", "every interface is clean and at 0 K; the search lets the outer 3 to 4 Å of each crystal mix, which for a reactive metal can take up most or all of the contact, as that may be only 11 Å thick", "the search is short and can miss the lowest arrangement, and the barriers have no image lowering or band bending", "the k-mesh is shifted to leave out the zone's centre, so states at a band's very edge aren't sampled; a negative barrier means that the Fermi level lies in the band, and its size is rough", "VASP supplied the band edges' small steps from the k-mesh to the true extrema, and the spin–orbit shift", "the two mixed elements' chemical potentials differ as the energies of formation of AlN and GaN do, or as nearly as the contact allows", "in choosing the cells, any more or less N than a stoichiometric face has was priced at whichever end of the semiconductor's range of chemical potentials favours it least", "AlGaN₂ is an ordered crystal, which stands for the alloy with equal parts", "the search could add or remove outer atoms, so the element that meets the contact needn't be the one that usually ends this face"], "caution": "Some of these results are doubtful; see the notes after them.", "electron_barrier_eV": 1.77, "hole_barrier_eV": 2.41, "hse06_band_gap_eV": 4.18, "interface_energy_J_per_m2": 0.36, "interface_energy_with_no_reservoir_J_per_m2": 0.73, "values_are": "means over the cells", "cells_without_a_result": 0, "barrier_standard_error_eV": 0.27, "barrier_standard_error_is": "from the 0.27 eV by which such a contact's cells usually scatter", "chemical_potentials_against_the_elements_eV": {"Al": -2.6, "Ga": -0.65, "N": -0.65, "Ca": -0.2, "Mg": -0.1}, "cells": [{"contact_face": "(0001)", "contact_strains_percent": [1.0, 1.0], "area_angstrom2": 34.3, "formula": "Al16Ca6Ga15Mg9N33", "electron_barrier_eV": 1.77, "hole_barrier_eV": 2.41, "interface_energy_J_per_m2": 0.36, "rough_electron_barrier_at_the_opposite_face_eV": 2.33, "k_mesh": [6, 6, 1], "largest_force_eV_per_angstrom": 0.013, "relaxation_settled": true, "thickest_mixed_layer_angstrom": 1.5, "contact_atoms": 15, "contact_atoms_over_3.6_angstrom_from_the_semiconductors": 7, "structure_from_the_learned_potential": {"lattice_angstrom": [[6.291, 0.0, 0.0], [3.145, 5.448, 0.0], [0.454, 2.068, 32.08]], "species": ["Mg", "Mg", "Mg", "N", "Ca", "Mg", "Ca", "N", "N", "N", "N", "Ga", "Ga", "Ga", "Al", "Al", "Al", "Al", "N", "N", "N", "N", "Ga", "Ga", "Ga", "Ga", "N", "N", "N", "N", "Al", "Al", "Al", "Al", "N", "N", "N", "N", "Ga", "Ga", "Ga", "Ga", "N", "N", "N", "N", "Al", "Al", "Al", "Al", "N", "N", "N", "N", "Ga", "Ga", "Ga", "Ga", "N", "N", "N", "N", "Al", "Al", "Al", "Al", "N", "N", "N", "N", "Ca", "Mg", "Ca", "Mg", "Mg", "Mg", "Ca", "Mg", "Ca"], "cartesian_positions_angstrom": [[2.989, 5.357, -12.458], [7.486, 2.58, -11.764], [5.967, 5.197, -11.769], [6.444, 3.716, -10.108], [4.536, 2.624, -10.381], [8.171, 4.739, -9.948], [1.557, 0.899, -8.648], [9.448, 5.458, -7.237], [4.756, 2.744, -7.336], [6.286, 5.413, -7.296], [7.83, 2.739, -7.298], [4.711, 0.88, -7.696], [3.119, 3.642, -7.658], [6.342, 3.663, -8.023], [0.022, 0.015, -5.356], [7.841, 2.702, -5.411], [6.264, 5.439, -5.413], [4.74, 2.732, -5.343], [4.711, 0.911, -4.833], [6.291, 3.63, -4.807], [1.578, 0.91, -4.795], [3.146, 3.622, -4.838], [4.718, 0.908, -2.846], [6.291, 3.632, -2.846], [1.573, 0.908, -2.846], [3.145, 3.632, -2.846], [0.0, 0.0, -2.178], [7.864, 2.724, -2.178], [6.291, 5.448, -2.178], [4.718, 2.724, -2.178], [0.0, 0.0, -0.286], [7.864, 2.724, -0.286], [6.291, 5.448, -0.286], [4.718, 2.724, -0.286], [4.718, 0.908, 0.286], [6.291, 3.632, 0.286], [1.573, 0.908, 0.286], [3.145, 3.632, 0.286], [4.718, 0.908, 2.252], [6.291, 3.632, 2.252], [1.573, 0.908, 2.252], [3.145, 3.632, 2.252], [0.0, 0.0, 2.919], [7.864, 2.724, 2.919], [6.291, 5.448, 2.919], [4.718, 2.724, 2.919], [0.001, 0.0, 4.808], [7.865, 2.724, 4.81], [6.292, 5.449, 4.808], [4.719, 2.724, 4.808], [4.718, 0.908, 5.394], [6.29, 3.632, 5.39], [1.573, 0.906, 5.39], [3.147, 3.633, 5.39], [4.718, 0.909, 7.35], [3.152, 3.637, 7.344], [6.285, 3.637, 7.343], [1.573, 0.902, 7.344], [7.863, 2.725, 7.994], [4.718, 2.726, 8.026], [3.144, 0.0, 8.028], [6.292, 0.001, 8.026], [7.866, 2.726, 9.853], [4.72, 2.704, 9.912], [3.166, 0.013, 9.913], [6.273, 0.013, 9.912], [4.718, 0.91, 10.502], [3.139, 3.63, 10.584], [1.572, 0.918, 10.586], [6.298, 3.629, 10.586], [4.72, 4.54, 12.165], [4.721, 0.908, 12.524], [1.575, 2.723, 12.587], [3.157, 0.005, 15.009], [0.004, 0.009, 15.02], [4.727, 2.72, 15.022], [1.61, 2.743, 16.696], [4.674, 0.88, 17.576], [4.706, 4.526, 18.079]]}, "structure_relaxed_in_r2scan": {"lattice_angstrom": [[6.291, 0.0, 0.0], [3.145, 5.448, 0.0], [0.54, 2.129, 31.935]], "species": ["Mg", "Mg", "Mg", "N", "Ca", "Mg", "Ca", "N", "N", "N", "N", "Ga", "Ga", "Ga", "Al", "Al", "Al", "Al", "N", "N", "N", "N", "Ga", "Ga", "Ga", "Ga", "N", "N", "N", "N", "Al", "Al", "Al", "Al", "N", "N", "N", "N", "Ga", "Ga", "Ga", "Ga", "N", "N", "N", "N", "Al", "Al", "Al", "Al", "N", "N", "N", "N", "Ga", "Ga", "Ga", "Ga", "N", "N", "N", "N", "Al", "Al", "Al", "Al", "N", "N", "N", "N", "Ca", "Mg", "Ca", "Mg", "Mg", "Mg", "Ca", "Mg", "Ca"], "cartesian_positions_angstrom": [[2.961, 5.337, -12.455], [7.421, 2.544, -11.655], [5.913, 5.154, -11.656], [6.428, 3.711, -10.088], [4.504, 2.6, -10.352], [8.19, 4.731, -9.924], [1.546, 0.892, -8.583], [9.435, 5.449, -7.209], [4.751, 2.743, -7.328], [6.297, 5.419, -7.281], [7.841, 2.744, -7.282], [4.721, 0.879, -7.761], [3.122, 3.651, -7.75], [6.342, 3.662, -8.007], [0.013, 0.008, -5.355], [7.851, 2.71, -5.411], [6.273, 5.445, -5.411], [4.732, 2.732, -5.363], [4.711, 0.916, -4.812], [6.29, 3.631, -4.804], [1.577, 0.91, -4.788], [3.149, 3.622, -4.813], [4.718, 0.908, -2.846], [6.291, 3.632, -2.846], [1.573, 0.908, -2.846], [3.145, 3.632, -2.846], [0.0, 0.0, -2.178], [7.864, 2.724, -2.178], [6.291, 5.448, -2.178], [4.718, 2.724, -2.178], [0.0, 0.0, -0.286], [7.864, 2.724, -0.286], [6.291, 5.448, -0.286], [4.718, 2.724, -0.286], [4.718, 0.908, 0.286], [6.291, 3.632, 0.286], [1.573, 0.908, 0.286], [3.145, 3.632, 0.286], [4.718, 0.908, 2.252], [6.291, 3.632, 2.252], [1.573, 0.908, 2.252], [3.145, 3.632, 2.252], [0.0, 0.0, 2.919], [7.864, 2.724, 2.919], [6.291, 5.448, 2.919], [4.718, 2.724, 2.919], [-0.0, 0.0, 4.81], [7.863, 2.724, 4.812], [6.291, 5.448, 4.81], [4.718, 2.724, 4.809], [4.718, 0.908, 5.389], [6.289, 3.633, 5.386], [1.572, 0.906, 5.386], [3.146, 3.633, 5.386], [4.718, 0.908, 7.351], [3.152, 3.636, 7.345], [6.284, 3.636, 7.345], [1.572, 0.9, 7.345], [7.863, 2.724, 7.987], [4.718, 2.725, 8.016], [3.144, -0.001, 8.016], [6.291, -0.001, 8.016], [7.863, 2.724, 9.854], [4.718, 2.701, 9.914], [3.165, 0.011, 9.913], [6.27, 0.011, 9.914], [4.718, 0.908, 10.485], [3.139, 3.628, 10.569], [1.572, 0.915, 10.567], [6.296, 3.628, 10.567], [4.72, 4.541, 12.168], [4.7, 0.898, 12.516], [1.564, 2.719, 12.588], [3.145, -0.002, 14.982], [0.026, 0.024, 15.013], [4.753, 2.734, 15.012], [1.62, 2.75, 16.579], [4.628, 0.855, 17.525], [4.699, 4.527, 18.006]]}}], "notes_on_the_results": {"notes": ["in its cell the two crystals have mixed, so the interface isn't abrupt: the barrier there is that of the mixed layer found, and not of the contact's own crystal and face, and the interface energy includes the heat of that reaction, as far as this thin cell and short search let it go", "the search could add or remove atoms at the chemical potentials given, as if from a reservoir, and the interface energy includes what that gained; had the two crystals been their only source, with pure elements left over or the alloy's proportions shifted, the same cells would give 0.73 J/m², or less if those elements reacted in turn"]}, "run_times": ["structure search with the learned potential PET-MAD (79 atoms): 370 s on 16 vCPUs (AMD EPYC).", "r²SCAN relaxation in our DFT code (79 atoms): 165 s on 16 vCPUs (Intel Xeon).", "r²SCAN single point in our DFT code (79 atoms): 264 s on 16 vCPUs (Intel Xeon)."]}